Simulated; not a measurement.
{"formula": "Ca2AgTaO6", "space_group": "P2_1/m", "property": "electric field gradients and quadrupole couplings", "method": {"name": "r²SCAN", "program": "dft", "known_error": "In our tests on 74 crystals, 83 quadrupole couplings of various elements lay typically 10% from the measured ones, and within 25% four times in five, though small ones can be far off."}, "notes": ["The gradients are for atoms at rest. Vzz is the tensor's principal value of largest size. A coupling is the size of eQVzz/h, for the isotope's tabulated quadrupole moment Q (Stone, IAEA, INDC(NDS)-0833, 2021). A site's number counts its element's sites in the structure's order.", "Spin–orbit coupling is left out, which can move the gradients at and beside Ta. In our tests it moved some heavy elements' by next to nothing, and Bi's in Bi₂Se₃ by over half.", "The remaining notes are on the crystal's structure and ground state.", "In our tests on oxides and fluorides of Cu or Ag that is beyond divalent, the gap in r²SCAN was typically 45 to 65% narrower than HSE06's, which may itself be too wide."], "caution": "Some of these results are doubtful; see the notes after them.", "values": {"sites": {"Ag": {"Vzz_1e21_V_per_m2": -7.81, "asymmetry": 0.42}, "Ca1": {"Vzz_1e21_V_per_m2": 3.08, "asymmetry": 0.5, "isotope": "43Ca", "quadrupole_coupling_size_MHz": 3.04, "highest_NQR_line_MHz": 0.634}, "Ca2": {"Vzz_1e21_V_per_m2": 1.34, "asymmetry": 0.23, "isotope": "43Ca", "quadrupole_coupling_size_MHz": 1.32, "highest_NQR_line_MHz": 0.281}, "Ta": {"Vzz_1e21_V_per_m2": -30.8, "asymmetry": 0.75, "isotope": "181Ta", "quadrupole_coupling_size_MHz": 2359, "highest_NQR_line_MHz": 475}, "O1": {"Vzz_1e21_V_per_m2": 14.1, "asymmetry": 0.93, "Vzz_axis": "along b", "isotope": "17O", "quadrupole_coupling_size_MHz": 8.73, "highest_NQR_line_MHz": 2.34}, "O2": {"Vzz_1e21_V_per_m2": 1.21, "asymmetry": 1.0, "isotope": "17O", "quadrupole_coupling_size_MHz": 0.748, "highest_NQR_line_MHz": 0.198}, "O3": {"Vzz_1e21_V_per_m2": -1.7, "asymmetry": 0.29, "Vzz_axis": "at 19° to its shortest bond (to Ta)", "isotope": "17O", "quadrupole_coupling_size_MHz": 1.05, "highest_NQR_line_MHz": 0.311}, "O4": {"Vzz_1e21_V_per_m2": 11.4, "asymmetry": 0.17, "Vzz_axis": "towards a neighbouring Ag", "isotope": "17O", "quadrupole_coupling_size_MHz": 7.06, "highest_NQR_line_MHz": 2.11}}}, "structure": {"cell": {"a": 5.888, "b": 7.519, "c": 5.969, "beta": 102.72}, "sites": [["Ag", "2a", 0, 0, 0], ["Ca", "2e", 0.035, 0.25, 0.5519], ["Ca", "2e", 0.5262, 0.25, 0.0693], ["Ta", "2d", 0.5, 0, 0.5], ["O", "2e", 0.1097, 0.25, 0.9444], ["O", "2e", 0.3954, 0.25, 0.4539], ["O", "4f", 0.2343, 0.5498, 0.6338], ["O", "4f", 0.3291, 0.5455, 0.1725]], "relaxed_in": "r²SCAN", "starting_structure": "a calculated one from the Materials Project"}, "ground_state": {"method": "r²SCAN", "program": "dft", "energy_above_hull_meV_per_atom": 63, "magnetic_order": "none"}, "notes_on_the_results": {"notes": ["By Löwdin's projections, O1's p orbital along the axis of Vzz holds 1.44 electrons, and the two across it 1.76 each on average; O3's p orbital along the axis of Vzz holds 1.68 electrons, and the two across it 1.66 each on average; O4's p orbital along the axis of Vzz holds 1.48 electrons, and the two across it 1.75 each on average. These counts move charge from anions to cations, so they compare only between sites with like neighbours, and to about 0.03 electron. In our tests such counts followed large changes of a gradient, but not always those of about 10%.", "Where the asymmetry is near 1, Vzz's sign and axis say little."]}, "run_times": {"this_property": ["r²SCAN single point with electric field gradients (20 atoms, 150 k-points): 13 s on 16 vCPUs (AMD EPYC).", "r²SCAN single point (20 atoms, 150 k-points): 13 s on 16 vCPUs (AMD EPYC).", "Together these used 6.9 vCPU-minutes."]}}